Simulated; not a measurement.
{"material": "amorphous Al₀.₈Mg₀.₂O₁.₄ on monolayer MoSe₂", "family": "amorphous insulators on monolayer channels", "design": {"channel": "MoSe2", "host": "Al", "guest": "Mg", "share": 0.2, "nitrogen": 0}, "what": "one cell of amorphous Al₀.₈Mg₀.₂O₁.₄", "formula": "Al40Mg10O70", "method": "Quenched from the melt with the learned potential PET-MAD, which also gave the vibrations, and relaxed with its cell in r²SCAN (our DFT code). The gap with vibrations is from one snapshot, so its difference from the gap at rest is noisy. A gap is at Γ. It passes over one filled level for every 20 anions, and up to as many empty ones that are spread over fewer than ten atoms. Our DFT code is version 0.2.0, and VASP is version 6.6.1, in our patched build r10. PET-MAD gives forces in two ways, as the gradient of its energy and by a quicker direct prediction, which needn't agree with it. This cell was quenched with the gradient, and the glasses in the method's own check against measurements with the direct forces. The optical permittivity is from r²SCAN in VASP.", "check_against_measurements": {"summary": "This method failed its check, against 20 barriers for holes by photoemission on MoS₂ and WS₂ of one or more layers. A change of insulator was 1.31 eV off (root mean square), where 0.5 was allowed and predicting no change gives 1.28. The values were 1.0 eV off, and the worst, one each of TiO₂ and ZnO, 2.5 eV. Three changes of channel on silica were 0.95 eV off, against 0.57. Six conduction edges by internal photoemission were from 0.4 eV too low to 1.4 eV too high. These figures are from before hydrogen was tethered to the anions in the melt. The channel's gap, which the barrier for electrons subtracts, is unchecked, as are the density, the permittivity and the bonds.", "properties": {}}, "caveats": ["By our own rule, a cell is partly crystallised if its cations' strongest Bragg peak is over half a perfect crystal's. Glassy ones have 0.15 to 0.4 of it, and some lie between.", "The hybrid's gaps of these glasses can miss those of real films by about 2 eV either way. Silica's is 9.9 eV against a measured 8.9 (Afanas'ev and Stesmans, 2000)."], "quench_ps": 14.1, "partly_crystallised": false, "density_g_cm3": 2.885, "optical_permittivity_zz": 2.649, "gap_ev": {"r2scan": 4.004, "hse06": 5.085, "dielectric_dependent_pbe0": 7.085, "dielectric_dependent_pbe0_with_vibrations": 6.786}, "cations": {"Al": {"anions_around": 4.35, "median_bond_angstrom": 1.791}, "Mg": {"anions_around": 4.5, "median_bond_angstrom": 2.03}}, "largest_force_left_ev_angstrom": 0.046, "structure_from_learned_potential": {"lattice_angstrom": [[11.212, 0.0, 0.0], [0.0, 11.212, 0.0], [0.0, 0.0, 11.212]], "sites_fractional": [["O", 0.048, 0.1083, 0.0876], ["O", 0.8671, 0.4605, 0.2712], ["O", 0.589, 0.2035, 0.2074], ["O", 0.2543, 0.8553, 0.7307], ["O", 0.8487, 0.7448, 0.8193], ["O", 0.9537, 0.5373, 0.0372], ["O", 0.6812, 0.5926, 0.4316], ["Al", 0.1954, 0.916, 0.4001], ["Mg", 0.6667, 0.4954, 0.7311], ["Mg", 0.9733, 0.2491, 0.0169], ["O", 0.004, 0.7826, 0.0693], ["O", 0.8554, 0.89, 0.4287], ["O", 0.7133, 0.5523, 0.1575], ["O", 0.0581, 0.1751, 0.8727], ["Al", 0.4043, 0.3958, 0.679], ["O", 0.7635, 0.1022, 0.4832], ["Al", 0.479, 0.1226, 0.7335], ["Al", 0.8332, 0.0316, 0.3408], ["Mg", 0.1944, 0.3125, 0.8951], ["Mg", 0.5483, 0.7819, 0.9944], ["O", 0.1718, 0.9676, 0.2483], ["Al", 0.7329, 0.2178, 0.1475], ["Al", 0.106, 0.5152, 0.0284], ["Al", 0.0963, 0.0379, 0.9554], ["Al", 0.842, 0.4668, 0.1145], ["Mg", 0.0834, 0.8339, 0.6926], ["Al", 0.8128, 0.2499, 0.426], ["O", 0.4918, 0.4753, 0.5499], ["O", 0.8473, 0.5104, 0.6899], ["Al", 0.1652, 0.5346, 0.7437], ["Al", 0.1694, 0.2965, 0.6331], ["Al", 0.9408, 0.8182, 0.9269], ["O", 0.873, 0.2539, 0.7005], ["O", 0.9218, 0.3585, 0.4815], ["Mg", 0.5918, 0.1738, 0.526], ["Mg", 0.3716, 0.878, 0.6013], ["Al", 0.8821, 0.8462, 0.148], ["O", 0.8242, 0.8886, 0.0097], ["O", 0.2943, 0.5337, 0.6503], ["O", 0.337, 0.8677, 0.4293], ["Al", 0.0507, 0.077, 0.2464], ["O", 0.6952, 0.3478, 0.8328], ["Al", 0.9707, 0.4768, 0.3845], ["O", 0.6427, 0.8788, 0.8689], ["O", 0.6356, 0.1274, 0.6982], ["Al", 0.7083, 0.794, 0.7526], ["O", 0.4931, 0.2128, 0.8763], ["O", 0.2729, 0.3207, 0.7447], ["O", 0.1115, 0.3573, 0.0625], ["Al", 0.5647, 0.5016, 0.1472], ["Al", 0.2111, 0.2597, 0.1354], ["O", 0.0845, 0.1675, 0.642], ["Al", 0.2047, 0.3235, 0.3546], ["Al", 0.8063, 0.9637, 0.56], ["O", 0.089, 0.895, 0.5173], ["O", 0.4652, 0.7282, 0.5765], ["O", 0.8219, 0.3179, 0.0672], ["O", 0.2778, 0.2064, 0.006], ["Al", 0.9233, 0.387, 0.6389], ["O", 0.1307, 0.2174, 0.2656], ["O", 0.0274, 0.9291, 0.8577], ["Al", 0.9623, 0.1258, 0.7494], ["Al", 0.5851, 0.0416, 0.1624], ["O", 0.5647, 0.7785, 0.3741], ["O", 0.5745, 0.8769, 0.1343], ["O", 0.4481, 0.249, 0.6288], ["O", 0.7853, 0.7568, 0.2365], ["Al", 0.5996, 0.4543, 0.4366], ["Al", 0.9764, 0.7795, 0.4504], ["O", 0.8208, 0.1928, 0.2774], ["O", 0.203, 0.6126, 0.1183], ["O", 0.2187, 0.0654, 0.4709], ["O", 0.9234, 0.6283, 0.3987], ["O", 0.2245, 0.9538, 0.9922], ["Al", 0.4731, 0.2813, 0.2769], ["O", 0.4972, 0.4545, 0.7919], ["O", 0.6935, 0.0906, 0.0526], ["Al", 0.4034, 0.1239, 0.9677], ["O", 0.3759, 0.775, 0.9554], ["Al", 0.6534, 0.841, 0.2642], ["O", 0.5474, 0.3875, 0.0481], ["O", 0.6844, 0.9921, 0.2841], ["Al", 0.6201, 0.7244, 0.5357], ["O", 0.4296, 0.0395, 0.6029], ["O", 0.4034, 0.0194, 0.847], ["O", 0.4381, 0.0622, 0.1065], ["Mg", 0.316, 0.9539, 0.1472], ["O", 0.9257, 0.9714, 0.2234], ["Al", 0.3441, 0.6826, 0.0803], ["O", 0.1075, 0.7608, 0.3436], ["O", 0.9378, 0.752, 0.6003], ["Al", 0.0634, 0.0563, 0.5299], ["O", 0.8227, 0.0964, 0.8513], ["Al", 0.9186, 0.6484, 0.7106], ["O", 0.5364, 0.4304, 0.2921], ["O", 0.0751, 0.4208, 0.663], ["O", 0.9842, 0.0936, 0.3982], ["O", 0.3487, 0.6194, 0.3927], ["O", 0.3303, 0.785, 0.2043], ["O", 0.1231, 0.459, 0.3554], ["O", 0.6936, 0.8645, 0.6088], ["Al", 0.5525, 0.3556, 0.8997], ["Al", 0.3513, 0.1506, 0.5126], ["Al", 0.3893, 0.5968, 0.5438], ["Al", 0.7395, 0.2117, 0.7752], ["O", 0.6806, 0.3247, 0.4708], ["Al", 0.7372, 0.9939, 0.9371], ["O", 0.3208, 0.3231, 0.2384], ["O", 0.9322, 0.0118, 0.6409], ["Mg", 0.135, 0.8007, 0.1761], ["O", 0.4559, 0.1872, 0.4003], ["O", 0.1801, 0.4918, 0.8923], ["Mg", 0.1973, 0.6087, 0.3102], ["Al", 0.7875, 0.6066, 0.3056], ["Al", 0.3097, 0.8912, 0.8699], ["O", 0.0693, 0.6569, 0.7574], ["O", 0.6609, 0.6619, 0.6852], ["Al", 0.408, 0.7599, 0.3484], ["O", 0.2504, 0.2918, 0.4991], ["O", 0.4872, 0.6276, 0.0983]]}, "structure_after_r2scan": {"lattice_angstrom": [[11.336, -0.189, -0.002], [-0.189, 11.11, -0.14], [-0.002, -0.14, 11.165]], "sites_fractional": [["O", 0.0666, 0.113, 0.0897], ["O", 0.86, 0.4551, 0.2705], ["O", 0.5933, 0.2039, 0.2108], ["O", 0.258, 0.8477, 0.7278], ["O", 0.8483, 0.7457, 0.8164], ["O", 0.9545, 0.5284, 0.0386], ["O", 0.6783, 0.5937, 0.4286], ["Al", 0.1961, 0.9176, 0.4027], ["Mg", 0.6711, 0.4931, 0.7315], ["Mg", 0.9744, 0.2448, 0.0174], ["O", 0.0009, 0.7808, 0.0677], ["O", 0.8564, 0.8894, 0.429], ["O", 0.7114, 0.5457, 0.1544], ["O", 0.0593, 0.1747, 0.873], ["Al", 0.4043, 0.3993, 0.6793], ["O", 0.7649, 0.1043, 0.4847], ["Al", 0.4802, 0.123, 0.7322], ["Al", 0.8363, 0.0323, 0.3409], ["Mg", 0.2002, 0.3156, 0.8971], ["Mg", 0.5452, 0.7798, 0.9912], ["O", 0.1734, 0.969, 0.2503], ["Al", 0.7361, 0.2132, 0.1517], ["Al", 0.1051, 0.5124, 0.0311], ["Al", 0.1093, 0.0415, 0.9523], ["Al", 0.8389, 0.4613, 0.1129], ["Mg", 0.0885, 0.8338, 0.6921], ["Al", 0.8052, 0.2549, 0.4273], ["O", 0.4843, 0.476, 0.5466], ["O", 0.8481, 0.509, 0.6933], ["Al", 0.1665, 0.5433, 0.7496], ["Al", 0.1704, 0.3057, 0.6306], ["Al", 0.9452, 0.8194, 0.9242], ["O", 0.8743, 0.2576, 0.7065], ["O", 0.9177, 0.3625, 0.4825], ["Mg", 0.5885, 0.169, 0.5246], ["Mg", 0.3759, 0.8782, 0.6019], ["Al", 0.8804, 0.8452, 0.1445], ["O", 0.8299, 0.8913, 0.0056], ["O", 0.2948, 0.5413, 0.6563], ["O", 0.3349, 0.8689, 0.4313], ["Al", 0.0536, 0.0758, 0.2503], ["O", 0.695, 0.3508, 0.8387], ["Al", 0.9669, 0.4774, 0.3807], ["O", 0.6444, 0.8734, 0.8684], ["O", 0.6352, 0.132, 0.6986], ["Al", 0.7099, 0.7902, 0.7504], ["O", 0.488, 0.2134, 0.874], ["O", 0.2727, 0.3255, 0.744], ["O", 0.1152, 0.3548, 0.0619], ["Al", 0.5603, 0.5003, 0.1484], ["Al", 0.1996, 0.2455, 0.1328], ["O", 0.0813, 0.1769, 0.6409], ["Al", 0.2064, 0.3298, 0.353], ["Al", 0.806, 0.9671, 0.5593], ["O", 0.0889, 0.8986, 0.5198], ["O", 0.4679, 0.7307, 0.5754], ["O", 0.8233, 0.3094, 0.0658], ["O", 0.2732, 0.1964, 0.0006], ["Al", 0.9264, 0.3886, 0.6408], ["O", 0.1232, 0.2225, 0.2711], ["O", 0.0349, 0.9294, 0.8563], ["Al", 0.9617, 0.1307, 0.7498], ["Al", 0.5846, 0.0397, 0.1632], ["O", 0.5628, 0.7784, 0.3721], ["O", 0.571, 0.8756, 0.1335], ["O", 0.4458, 0.2506, 0.6298], ["O", 0.7808, 0.7562, 0.2314], ["Al", 0.5942, 0.4534, 0.4366], ["Al", 0.9761, 0.7813, 0.4498], ["O", 0.8235, 0.193, 0.2808], ["O", 0.1996, 0.6152, 0.1219], ["O", 0.2196, 0.07, 0.4756], ["O", 0.9211, 0.6308, 0.3902], ["O", 0.2281, 0.9484, 0.9912], ["Al", 0.4696, 0.2767, 0.2707], ["O", 0.5024, 0.4557, 0.7912], ["O", 0.6928, 0.0862, 0.0536], ["Al", 0.4026, 0.1213, 0.9667], ["O", 0.3741, 0.7677, 0.9549], ["Al", 0.6516, 0.8391, 0.2611], ["O", 0.5353, 0.3841, 0.0488], ["O", 0.6872, 0.9918, 0.2833], ["Al", 0.6199, 0.7228, 0.5333], ["O", 0.4348, 0.0411, 0.5969], ["O", 0.4069, 0.0126, 0.845], ["O", 0.4396, 0.0641, 0.1062], ["Mg", 0.3162, 0.9547, 0.1493], ["O", 0.9254, 0.9757, 0.2183], ["Al", 0.3439, 0.6799, 0.083], ["O", 0.1071, 0.7643, 0.3438], ["O", 0.9497, 0.7424, 0.5983], ["Al", 0.0637, 0.0594, 0.5314], ["O", 0.8222, 0.098, 0.8522], ["Al", 0.9224, 0.6478, 0.713], ["O", 0.5317, 0.4294, 0.2919], ["O", 0.0768, 0.428, 0.6637], ["O", 0.9866, 0.0895, 0.3997], ["O", 0.344, 0.6207, 0.3938], ["O", 0.3322, 0.787, 0.2059], ["O", 0.1189, 0.4615, 0.3558], ["O", 0.6974, 0.8626, 0.6085], ["Al", 0.5509, 0.357, 0.8994], ["Al", 0.3529, 0.1558, 0.5134], ["Al", 0.3868, 0.5981, 0.5443], ["Al", 0.7412, 0.2142, 0.7803], ["O", 0.6755, 0.327, 0.4732], ["Al", 0.7392, 0.9914, 0.9371], ["O", 0.3182, 0.3134, 0.2339], ["O", 0.9311, 0.0133, 0.642], ["Mg", 0.1332, 0.7975, 0.1734], ["O", 0.454, 0.1868, 0.397], ["O", 0.1821, 0.4958, 0.8958], ["Mg", 0.1936, 0.6132, 0.3128], ["Al", 0.7845, 0.6056, 0.3028], ["Al", 0.3118, 0.8829, 0.8694], ["O", 0.0684, 0.6615, 0.7702], ["O", 0.6598, 0.6571, 0.68], ["Al", 0.4072, 0.7619, 0.3499], ["O", 0.2536, 0.3021, 0.498], ["O", 0.4843, 0.6256, 0.1021]]}, "run_times": ["r²SCAN and HSE06 on the channel in our DFT code, 2 runs (3 to 12 atoms): 10 to 58 s each on 16 vCPUs (AMD EPYC).", "melt and quench of the film with PET-MAD, 16 runs (156 atoms): 2,537 to 3,203 s each on 4 vCPUs (AMD EPYC).", "relaxation of the sheet on the film with PET-MAD and D3, 16 runs (192 atoms): 415 to 857 s each on 4 vCPUs (AMD EPYC).", "r²SCAN+rVV10 relaxation of the stack in our DFT code, 16 runs (192 atoms): 64 to 201 s each on 16 vCPUs (AMD EPYC, Intel Xeon).", "melt, quench and vibrations of the glass with PET-MAD, on its energy's gradient, 6 runs (120 atoms): 5,809 to 6,019 s each on 4 vCPUs (AMD EPYC).", "r²SCAN relaxation of the glass in our DFT code, 6 runs (120 atoms): 62 to 354 s each on 16 vCPUs (AMD EPYC, Intel Xeon).", "levels of the glass in our DFT code, once with HSE06 and twice with dielectric-dependent PBE0, 6 runs (120 atoms): 157 to 385 s each on 16 vCPUs (AMD EPYC, Intel Xeon)."]}